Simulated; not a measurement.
{"formula": "Ba2CePaP4", "space_group": "P2/m", "property": "magnetic ground state among collinear orders", "method": {"name": "r²SCAN+rVV10", "program": "dft", "known_error": "On compounds of Ce, Yb and the actinides in our tests, it told rightly whether a magnet has a net moment or is an antiferromagnet in 29 of 41, and gave moments to 30 of 43 that have no magnetic order. Its competing phases and elements may have used any of our builds. Put on one zero, their energies agreed within 0.13 meV per atom in nine of ten, but about one magnetic run in fifty ended in another state."}, "notes": ["The moments are spins alone, and a site's is that within a sphere whose radius is about 0.4 of its atom's shortest bond.", "The values with spin–orbit coupling rest on a further run, with no atom moved and the spins started along c. All the others leave it out. A small change in Ce's spin doesn't show that the coupling matters little.", "The polarisation is averaged over about 0.1 eV.", "Few compounds of Pa have been made, so a missing competing phase is likelier than usual.", "r²SCAN leaves the 4f electron of trivalent Ce at the Fermi level, which can make an insulator a metal. A partly filled 4f shell has several states in r²SCAN, and a calculation can end in one that is up to 0.1 eV per atom above the lowest.", "r²SCAN+rVV10 can give a metal moments that are too large, or that the real one lacks, and can choose the wrong order.", "The moment on Ce is the spin alone, without the orbital moment, which opposes the spin and is usually larger."], "caution": "Some of these results are doubtful; see the notes after them.", "values": {"magnetic_order": "ferromagnetic", "kind_of_order_is_decided_in_this_method": false, "net_moment_μB_per_formula_unit": 0.86, "magnetisation_T": 0.044, "site_moments_μB": {"Ce": 0.82}, "spin_polarisation_at_fermi_level_percent": 71, "with_spin_orbit": {"sizes_of_spin_moments_μB": {"Ce": 0.8}, "net_spin_moment_μB_per_formula_unit": 0.84}, "without_it_on_the_same_k_points": {"sizes_of_spin_moments_μB": {"Ce": 0.82}, "net_spin_moment_μB_per_formula_unit": 0.86}, "list_of_orders": [{"order": "parallel spins", "energy_meV_per_magnetic_atom": 0}, {"order": "spins opposed in none of the Ce–Ce pairs at 4.26 Å, none at 7.36 Å and all at 7.69 Å", "energy_meV_per_magnetic_atom": 0.1}, {"order": "spins opposed in none of the Ce–Ce pairs at 4.26 Å, all at 7.36 Å and all at 7.69 Å", "energy_meV_per_magnetic_atom": 0.1}, {"order": "spins opposed in none of the Ce–Ce pairs at 4.26 Å, all at 7.36 Å and none at 7.69 Å", "energy_meV_per_magnetic_atom": 0.2}, {"order": "spins opposed in all of the Ce–Ce pairs at 4.26 Å, none at 7.36 Å and all at 7.69 Å", "energy_meV_per_magnetic_atom": 1.2}]}, "structure": {"cell": {"a": 7.363, "b": 4.26, "c": 7.687, "beta": 108.6}, "sites": [["Ba", "1a", 0, 0, 0], ["Ba", "1e", 0.5, 0.5, 0], ["Ce", "1f", 0, 0.5, 0.5], ["Pa", "1g", 0.5, 0, 0.5], ["P", "2m", 0.252, 0, 0.706], ["P", "2n", 0.2789, 0.5, 0.2978]], "relaxed_in": "r²SCAN+rVV10", "starting_structure": "a calculated one from the Alexandria database"}, "ground_state": {"method": "r²SCAN+rVV10", "program": "dft", "energy_above_hull_meV_per_atom": 1}, "notes_on_the_results": {"notes": ["By their coarse meshes of k-points, the list's energies can be several meV off.", "The magnetic order is undecided, since the lowest states are too close to rank with confidence. One of them has opposed spins and no net moment, and the values are for another.", "This is the lowest state found from nine collinear starts. The list's distances and energies, per Ce, are from rougher runs with fewer k-points, on the structure relaxed from parallel spins. With the full k-points, and relaxed only where that promised a gain, the best other state lies 0.1 meV per Ce higher. The list leaves out further states, from +1.5 up.", "It isn't a half-metal: the minority spin has a gap of 0.40 eV, but the Fermi level lies 0.25 eV above it. DFT can miss strong correlation in the 5f bands of protactinium, so the real states at the Fermi level may be quite different."]}}